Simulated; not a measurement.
{"formula": "K2LiVO4", "space_group": "C2/m", "property": "Bader charges", "method": {"name": "r²SCAN, with Bader's analysis of the density", "program": "our DFT code", "known_error": "In our tests on over 100 crystals, our DFT code's and VASP's mean charges of an element differed by 0.01 e in the median, and by about 0.3 e at most, in perchlorates, where our DFT code's match a calculation with all the electrons."}, "notes": ["Sites are numbered by element in the order of the structure's list, and are given only where an element's atoms differ by 0.05 e or more.", "A Bader charge is not an oxidation state: in a salt it's usually smaller, and in an alloy it also counts how the atoms share the space.", "Our own script averages the atoms' charges, and gives any maximum of the density on a bond between two like atoms of a non-metal or metalloid to those atoms.", "The remaining notes are on the crystal's structure and ground state.", "In a chromate or an alkali metal's vanadate, the gap in r²SCAN can be too wide, as four were by 15 to 23% in our tests."], "structure": {"cell": {"a": 8.368, "b": 7.68, "c": 7.479, "beta": 90.34}, "sites": [["K", "4g", 0, 0.2154, 0], ["K", "4i", 0.299, 0, 0.3245], ["Li", "4h", 0, 0.1765, 0.5], ["V", "4i", 0.2875, 0, 0.7444], ["O", "4i", 0.0975, 0, 0.6567], ["O", "4i", 0.279, 0, 0.9728], ["O", "8j", 0.1123, 0.3193, 0.3282]], "relaxed_in": "r²SCAN", "starting_structure": "a measured one from the Crystallography Open Database"}, "values": {"mean_charges_e": {"K": 0.85, "Li": 0.9, "V": 2.21, "O": -1.2}, "charges_of_unlike_sites_e": {"O1": -1.23, "O2": -1.18, "O3": -1.2}, "mean_basin_volumes_Å3": {"K": 19.3, "Li": 3.1, "V": 7.5, "O": 17.8}}, "ground_state": {"method": "r²SCAN", "program": "our DFT code", "energy_above_hull_meV_per_atom": 0, "magnetic_order": "none"}, "run_times": {"this_property": ["Our DFT code, r²SCAN single point with Bader charges (16 atoms, 150 k-points): 8 s on 16 vCPUs (AMD EPYC)."]}}